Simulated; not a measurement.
{"material": "Au in Cu", "family": "solutes and stacking faults in copper", "design": {"metal": "Cu", "solute": "Au"}, "subject": "A solute's effect on the intrinsic stacking fault of an fcc metal", "method": "The DFT code: r²SCAN with PAW at 420 eV and Gaussian smearing of 0.2 eV, extrapolated to none. Periodic stacks of six close-packed layers of four atoms, with and without an intrinsic fault, have their atoms relaxed in a fixed cell, on a mesh of 15×15×5 k-points, or 17×17×6 in Cu. A solute's volume comes from the stress in a cube of 108 atoms, which the learned potential PET-OMat relaxes first. It has 6×6×6 k-points, or 3×3×3 where a solute off centre leaves too little symmetry, which moved three solutes' volumes by 0.3 to 0.8 Å³. Solutes from Ti to Co, Nb to Ru and Ta to Os are given a starting spin. If PET-OMat finds that a rattle lowers any stack with the solute, all four start from its rattled minima. Those stacks, and the ones with spin in Ag or Au, have 11×11×4 k-points, or 13×13×5 in Cu. Those with Fe or Co have 9×9×3, which moved their unrelaxed slopes by under 0.2 mJ/m². They are also relaxed from four random fillings of that atom's d shell, and the lowest state counts.", "check_against_measurements": {"summary": "Six pure metals' faults were compared with the medians of electron microscopy's values (among them Cockayne 1971, Stobbs 1971, Jenkins 1972, Carter 1977, Mills 1989 and Balk 2001), and the ratio between two of them was about 30% off. Five solutes' slopes were 1.6 mJ/m² off for each at.%, against 2.7 for predicting no change: Sn in Ag (Ruff 1967), and in Cu, where ours were all steeper, Al (Carter 1977 and others), Mn (Phil. Mag. A 56, 161, 1987), Zn (Howie 1961) and Ge (J. Phys. Soc. Japan 18 Suppl. II, 118, 1963), the last two being single alloys of 8 to 10 at.% that we set against other studies' pure Cu. A sixth, Mg in Al (Kritzinger 1967), whose measured change is within its own error, was missed by 36. Those slopes took the pure metal as the zero. After tests in thicker stacks the third layer replaced it, and the same five are then 0.95 mJ/m² off, which is no fresh test. Differences between solutes were tested only within Cu, while nothing checks a solute in Au or the added volume.", "properties": {"slope of the stacking-fault energy": {"bar": "missed, with an error of 1.6 mJ/m² on five solutes in Cu and Ag, which is just at the bar and beats the 2.7 of predicting no change, though counting an imprecise measurement in Al would make both about 15, and the slope's zero has since been changed", "least_change_taken_as_resolved": "2.4 mJ/m² per at.%"}}}, "limits": "All is at 0 K. The solute takes the place of a metal atom and lies at random, so it doesn't gather at the fault, and whether it would dissolve or precipitate isn't tested. Each solute has six images of itself two bond lengths away in its layer, with their spins parallel. The third layer is the slope's zero, which leaves out whatever the solute does from afar, as by swelling the lattice. For six solutes in Cu, five of them picked since their third layer lay far from the pure metal's value, stacks of twelve layers gave slopes within 1.0 mJ/m² of these with their own farthest layer as the zero, and within 2.6 with the pure metal as the zero. All four slopes that were checked in Cu were 0.4 to 1.2 mJ/m² too negative, so the sign of a slope smaller than that is unsure. Lower states are sought only in the stacks with Fe or Co, from four other starts, which may miss one. Any other cell with spin starts from one state.", "values": [{"property": "volume that one dissolved atom adds", "value": 7.035, "unit": "Å³"}, {"property": "stacking-fault energy of the pure metal", "value": 51.074, "unit": "mJ/m²"}, {"property": "slope of the stacking-fault energy", "value": -0.732, "unit": "mJ/m² per at.%"}], "report": "Cu is fcc here, with a = 3.577 Å and a bulk modulus of 163 GPa.\nIn the grain, Au (in place of one Cu, 12 neighbours at 2.59 Å and the next at 3.58) changes the volume by +7.03 Å³, or +61% of one Cu atom's. The learned potential PET-OMat relaxed that cell, and r²SCAN's forces on it were too small to ask for a further step.\nAt 0 K, the intrinsic stacking fault of pure Cu costs 51.1 mJ/m². With Au as a quarter of the first, second or third layer from the fault, it costs 46.2, 50.2 or 52.7. In so thin a stack the solute's images can shift all three alike, so the third is taken as the zero. A random solution has the first two's differences from it on both sides of the fault, so each at.% changes the fault's energy by -0.73 mJ/m².", "cells": [{"cell": "clean grain", "dft_version": "0.2.0", "k_mesh": [6, 6, 6], "energy_eV": -716173.368090774, "stress_GPa": [[-0.0239, 0.0, -0.0], [0.0, -0.0239, -0.0], [-0.0, -0.0, -0.0239]], "total_site_moment_bohr_magnetons": 0.0, "start_made_by": "the ideal lattice", "start_angstrom": {"symbols": ["Cu", "Cu", "Cu", "Cu", "Cu", "Cu", "Cu", "Cu", "Cu", "Cu", "Cu", "Cu", "Cu", "Cu", "Cu", "Cu", "Cu", "Cu", "Cu", "Cu", "Cu", "Cu", "Cu", "Cu", "Cu", "Cu", "Cu", "Cu", "Cu", "Cu", "Cu", "Cu", "Cu", "Cu", "Cu", "Cu", "Cu", "Cu", "Cu", "Cu", "Cu", "Cu", "Cu", "Cu", "Cu", "Cu", "Cu", "Cu", "Cu", "Cu", "Cu", "Cu", "Cu", "Cu", "Cu", "Cu", "Cu", "Cu", "Cu", "Cu", "Cu", "Cu", "Cu", "Cu", "Cu", "Cu", "Cu", "Cu", "Cu", "Cu", "Cu", "Cu", "Cu", "Cu", "Cu", "Cu", "Cu", "Cu", "Cu", "Cu", "Cu", "Cu", "Cu", "Cu", "Cu", "Cu", "Cu", "Cu", "Cu", "Cu", "Cu", "Cu", "Cu", "Cu", "Cu", "Cu", "Cu", "Cu", "Cu", "Cu", "Cu", "Cu", "Cu", "Cu", "Cu", "Cu", "Cu", "Cu"], "cell": [[10.7304, 0.0, 0.0], [0.0, 10.7304, 0.0], [0.0, 0.0, 10.7304]], "positions": [[0.0, 0.0, 0.0], [0.0, 1.7884, 1.7884], [1.7884, 0.0, 1.7884], [1.7884, 1.7884, 0.0], [0.0, 0.0, 3.5768], [0.0, 1.7884, 5.3652], [1.7884, 0.0, 5.3652], [1.7884, 1.7884, 3.5768], [0.0, 0.0, 7.1536], [0.0, 1.7884, 8.942], [1.7884, 0.0, 8.942], [1.7884, 1.7884, 7.1536], [0.0, 3.5768, 0.0], [0.0, 5.3652, 1.7884], [1.7884, 3.5768, 1.7884], [1.7884, 5.3652, 0.0], [0.0, 3.5768, 3.5768], [0.0, 5.3652, 5.3652], [1.7884, 3.5768, 5.3652], [1.7884, 5.3652, 3.5768], [0.0, 3.5768, 7.1536], [0.0, 5.3652, 8.942], [1.7884, 3.5768, 8.942], [1.7884, 5.3652, 7.1536], [0.0, 7.1536, 0.0], [0.0, 8.942, 1.7884], [1.7884, 7.1536, 1.7884], [1.7884, 8.942, 0.0], [0.0, 7.1536, 3.5768], [0.0, 8.942, 5.3652], [1.7884, 7.1536, 5.3652], [1.7884, 8.942, 3.5768], [0.0, 7.1536, 7.1536], [0.0, 8.942, 8.942], [1.7884, 7.1536, 8.942], [1.7884, 8.942, 7.1536], [3.5768, 0.0, 0.0], [3.5768, 1.7884, 1.7884], [5.3652, 0.0, 1.7884], [5.3652, 1.7884, 0.0], [3.5768, 0.0, 3.5768], [3.5768, 1.7884, 5.3652], [5.3652, 0.0, 5.3652], [5.3652, 1.7884, 3.5768], [3.5768, 0.0, 7.1536], [3.5768, 1.7884, 8.942], [5.3652, 0.0, 8.942], [5.3652, 1.7884, 7.1536], [3.5768, 3.5768, 0.0], [3.5768, 5.3652, 1.7884], [5.3652, 3.5768, 1.7884], [5.3652, 5.3652, 0.0], [3.5768, 3.5768, 3.5768], [3.5768, 5.3652, 5.3652], [5.3652, 3.5768, 5.3652], [5.3652, 5.3652, 3.5768], [3.5768, 3.5768, 7.1536], [3.5768, 5.3652, 8.942], [5.3652, 3.5768, 8.942], [5.3652, 5.3652, 7.1536], [3.5768, 7.1536, 0.0], [3.5768, 8.942, 1.7884], [5.3652, 7.1536, 1.7884], [5.3652, 8.942, 0.0], [3.5768, 7.1536, 3.5768], [3.5768, 8.942, 5.3652], [5.3652, 7.1536, 5.3652], [5.3652, 8.942, 3.5768], [3.5768, 7.1536, 7.1536], [3.5768, 8.942, 8.942], [5.3652, 7.1536, 8.942], [5.3652, 8.942, 7.1536], [7.1536, 0.0, 0.0], [7.1536, 1.7884, 1.7884], [8.942, 0.0, 1.7884], [8.942, 1.7884, 0.0], [7.1536, 0.0, 3.5768], [7.1536, 1.7884, 5.3652], [8.942, 0.0, 5.3652], [8.942, 1.7884, 3.5768], [7.1536, 0.0, 7.1536], [7.1536, 1.7884, 8.942], [8.942, 0.0, 8.942], [8.942, 1.7884, 7.1536], [7.1536, 3.5768, 0.0], [7.1536, 5.3652, 1.7884], [8.942, 3.5768, 1.7884], [8.942, 5.3652, 0.0], [7.1536, 3.5768, 3.5768], [7.1536, 5.3652, 5.3652], [8.942, 3.5768, 5.3652], [8.942, 5.3652, 3.5768], [7.1536, 3.5768, 7.1536], [7.1536, 5.3652, 8.942], [8.942, 3.5768, 8.942], [8.942, 5.3652, 7.1536], [7.1536, 7.1536, 0.0], [7.1536, 8.942, 1.7884], [8.942, 7.1536, 1.7884], [8.942, 8.942, 0.0], [7.1536, 7.1536, 3.5768], [7.1536, 8.942, 5.3652], [8.942, 7.1536, 5.3652], [8.942, 8.942, 3.5768], [7.1536, 7.1536, 7.1536], [7.1536, 8.942, 8.942], [8.942, 7.1536, 8.942], [8.942, 8.942, 7.1536]]}, "relaxed_by_dft_angstrom": {"symbols": ["Cu", "Cu", "Cu", "Cu", "Cu", "Cu", "Cu", "Cu", "Cu", "Cu", "Cu", "Cu", "Cu", "Cu", "Cu", "Cu", "Cu", "Cu", "Cu", "Cu", "Cu", "Cu", "Cu", "Cu", "Cu", "Cu", "Cu", "Cu", "Cu", "Cu", "Cu", "Cu", "Cu", "Cu", "Cu", "Cu", "Cu", "Cu", "Cu", "Cu", "Cu", "Cu", "Cu", "Cu", "Cu", "Cu", "Cu", "Cu", "Cu", "Cu", "Cu", "Cu", "Cu", "Cu", "Cu", "Cu", "Cu", "Cu", "Cu", "Cu", "Cu", "Cu", "Cu", "Cu", "Cu", "Cu", "Cu", "Cu", "Cu", "Cu", "Cu", "Cu", "Cu", "Cu", "Cu", "Cu", "Cu", "Cu", "Cu", "Cu", "Cu", "Cu", "Cu", "Cu", "Cu", "Cu", "Cu", "Cu", "Cu", "Cu", "Cu", "Cu", "Cu", "Cu", "Cu", "Cu", "Cu", "Cu", "Cu", "Cu", "Cu", "Cu", "Cu", "Cu", "Cu", "Cu", "Cu", "Cu"], "cell": [[10.7304, 0.0, 0.0], [0.0, 10.7304, 0.0], [0.0, 0.0, 10.7304]], "positions": [[-0.0, -0.0, -0.0], [-0.0, 1.7884, 1.7884], [1.7884, -0.0, 1.7884], [1.7884, 1.7884, -0.0], [-0.0, -0.0, 3.5768], [-0.0, 1.7884, 5.3652], [1.7884, -0.0, 5.3652], [1.7884, 1.7884, 3.5768], [-0.0, -0.0, 7.1536], [-0.0, 1.7884, 8.942], [1.7884, -0.0, 8.942], [1.7884, 1.7884, 7.1536], [-0.0, 3.5768, -0.0], [-0.0, 5.3652, 1.7884], [1.7884, 3.5768, 1.7884], [1.7884, 5.3652, -0.0], [-0.0, 3.5768, 3.5768], [-0.0, 5.3652, 5.3652], [1.7884, 3.5768, 5.3652], [1.7884, 5.3652, 3.5768], [-0.0, 3.5768, 7.1536], [-0.0, 5.3652, 8.942], [1.7884, 3.5768, 8.942], [1.7884, 5.3652, 7.1536], [-0.0, 7.1536, -0.0], [-0.0, 8.942, 1.7884], [1.7884, 7.1536, 1.7884], [1.7884, 8.942, -0.0], [-0.0, 7.1536, 3.5768], [-0.0, 8.942, 5.3652], [1.7884, 7.1536, 5.3652], [1.7884, 8.942, 3.5768], [-0.0, 7.1536, 7.1536], [-0.0, 8.942, 8.942], [1.7884, 7.1536, 8.942], [1.7884, 8.942, 7.1536], [3.5768, -0.0, -0.0], [3.5768, 1.7884, 1.7884], [5.3652, -0.0, 1.7884], [5.3652, 1.7884, -0.0], [3.5768, -0.0, 3.5768], [3.5768, 1.7884, 5.3652], [5.3652, -0.0, 5.3652], [5.3652, 1.7884, 3.5768], [3.5768, -0.0, 7.1536], [3.5768, 1.7884, 8.942], [5.3652, -0.0, 8.942], [5.3652, 1.7884, 7.1536], [3.5768, 3.5768, -0.0], [3.5768, 5.3652, 1.7884], [5.3652, 3.5768, 1.7884], [5.3652, 5.3652, -0.0], [3.5768, 3.5768, 3.5768], [3.5768, 5.3652, 5.3652], [5.3652, 3.5768, 5.3652], [5.3652, 5.3652, 3.5768], [3.5768, 3.5768, 7.1536], [3.5768, 5.3652, 8.942], [5.3652, 3.5768, 8.942], [5.3652, 5.3652, 7.1536], [3.5768, 7.1536, -0.0], [3.5768, 8.942, 1.7884], [5.3652, 7.1536, 1.7884], [5.3652, 8.942, -0.0], [3.5768, 7.1536, 3.5768], [3.5768, 8.942, 5.3652], [5.3652, 7.1536, 5.3652], [5.3652, 8.942, 3.5768], [3.5768, 7.1536, 7.1536], [3.5768, 8.942, 8.942], [5.3652, 7.1536, 8.942], [5.3652, 8.942, 7.1536], [7.1536, -0.0, -0.0], [7.1536, 1.7884, 1.7884], [8.942, -0.0, 1.7884], [8.942, 1.7884, -0.0], [7.1536, -0.0, 3.5768], [7.1536, 1.7884, 5.3652], [8.942, -0.0, 5.3652], [8.942, 1.7884, 3.5768], [7.1536, -0.0, 7.1536], [7.1536, 1.7884, 8.942], [8.942, -0.0, 8.942], [8.942, 1.7884, 7.1536], [7.1536, 3.5768, -0.0], [7.1536, 5.3652, 1.7884], [8.942, 3.5768, 1.7884], [8.942, 5.3652, -0.0], [7.1536, 3.5768, 3.5768], [7.1536, 5.3652, 5.3652], [8.942, 3.5768, 5.3652], [8.942, 5.3652, 3.5768], [7.1536, 3.5768, 7.1536], [7.1536, 5.3652, 8.942], [8.942, 3.5768, 8.942], [8.942, 5.3652, 7.1536], [7.1536, 7.1536, -0.0], [7.1536, 8.942, 1.7884], [8.942, 7.1536, 1.7884], [8.942, 8.942, -0.0], [7.1536, 7.1536, 3.5768], [7.1536, 8.942, 5.3652], [8.942, 7.1536, 5.3652], [8.942, 8.942, 3.5768], [7.1536, 7.1536, 7.1536], [7.1536, 8.942, 8.942], [8.942, 7.1536, 8.942], [8.942, 8.942, 7.1536]]}}, {"cell": "grain with one Au", "site": "in place of one Cu, 12 neighbours at 2.59 Å and the next at 3.58", "energy_from_the_grain_eV": 0.0, "k_mesh": [6, 6, 6], "energy_eV": -722705.5918860533, "stress_GPa": [[-0.9531, -0.0, -0.0], [-0.0, -0.9531, -0.0], [-0.0, -0.0, -0.9531]], "total_site_moment_bohr_magnetons": 0.0, "start_made_by": "relaxation in the learned potential PET-OMat", "start_angstrom": {"symbols": ["Au", "Cu", "Cu", "Cu", "Cu", "Cu", "Cu", "Cu", "Cu", "Cu", "Cu", "Cu", "Cu", "Cu", "Cu", "Cu", "Cu", "Cu", "Cu", "Cu", "Cu", "Cu", "Cu", "Cu", "Cu", "Cu", "Cu", "Cu", "Cu", "Cu", "Cu", "Cu", "Cu", "Cu", "Cu", "Cu", "Cu", "Cu", "Cu", "Cu", "Cu", "Cu", "Cu", "Cu", "Cu", "Cu", "Cu", "Cu", "Cu", "Cu", "Cu", "Cu", "Cu", "Cu", "Cu", "Cu", "Cu", "Cu", "Cu", "Cu", "Cu", "Cu", "Cu", "Cu", "Cu", "Cu", "Cu", "Cu", "Cu", "Cu", "Cu", "Cu", "Cu", "Cu", "Cu", "Cu", "Cu", "Cu", "Cu", "Cu", "Cu", "Cu", "Cu", "Cu", "Cu", "Cu", "Cu", "Cu", "Cu", "Cu", "Cu", "Cu", "Cu", "Cu", "Cu", "Cu", "Cu", "Cu", "Cu", "Cu", "Cu", "Cu", "Cu", "Cu", "Cu", "Cu", "Cu", "Cu"], "cell": [[10.7304, 0.0, 0.0], [0.0, 10.7304, 0.0], [0.0, 0.0, 10.7304]], "positions": [[0.001141, 0.002503, 0.005775], [0.001141, 1.83638, 1.839652], [1.835018, 0.002503, 1.839652], [1.835018, 1.83638, 0.005775], [0.001141, 0.002503, 3.589902], [0.001141, 1.794222, 5.370975], [1.79286, 0.002503, 5.370975], [1.797047, 1.798409, 3.594564], [0.001141, 0.002503, 7.152048], [0.001141, 1.83638, 8.902298], [1.835018, 0.002503, 8.902298], [1.797047, 1.798409, 7.147387], [0.001141, 3.58663, 0.005775], [0.001141, 5.367703, 1.797494], [1.797047, 3.591292, 1.801681], [1.79286, 5.367703, 0.005775], [0.001141, 3.590739, 3.594011], [0.001141, 5.367703, 5.370975], [1.793801, 3.584125, 5.370975], [1.793801, 5.367703, 3.587397], [0.001141, 3.590739, 7.147939], [0.001141, 5.367703, 8.944456], [1.797047, 3.591292, 8.940269], [1.793801, 5.367703, 7.154553], [0.001141, 7.148776, 0.005775], [0.001141, 8.899026, 1.839652], [1.797047, 7.144115, 1.801681], [1.835018, 8.899026, 0.005775], [0.001141, 7.144668, 3.594011], [0.001141, 8.941184, 5.370975], [1.793801, 7.151281, 5.370975], [1.797047, 8.936997, 3.594564], [0.001141, 7.144668, 7.147939], [0.001141, 8.899026, 8.902298], [1.797047, 7.144115, 8.940269], [1.797047, 8.936997, 7.147387], [3.585268, 0.002503, 0.005775], [3.58993, 1.798409, 1.801681], [5.366341, 0.002503, 1.797494], [5.366341, 1.794222, 0.005775], [3.589377, 0.002503, 3.594011], [3.582763, 1.795163, 5.370975], [5.366341, 0.002503, 5.370975], [5.366341, 1.795163, 3.587397], [3.589377, 0.002503, 7.147939], [3.58993, 1.798409, 8.940269], [5.366341, 0.002503, 8.944456], [5.366341, 1.795163, 7.154553], [3.589377, 3.590739, 0.005775], [3.582763, 5.367703, 1.798435], [5.366341, 3.584125, 1.798435], [5.366341, 5.367703, 0.005775], [3.58195, 3.583312, 3.586584], [3.581107, 5.367703, 5.370975], [5.366341, 3.582468, 5.370975], [5.366341, 5.367703, 3.58574], [3.58195, 3.583312, 7.155366], [3.582763, 5.367703, 8.943515], [5.366341, 3.584125, 8.943515], [5.366341, 5.367703, 7.15621], [3.589377, 7.144668, 0.005775], [3.58993, 8.936997, 1.801681], [5.366341, 7.151281, 1.798435], [5.366341, 8.941184, 0.005775], [3.58195, 7.152094, 3.586584], [3.582763, 8.940243, 5.370975], [5.366341, 7.152938, 5.370975], [5.366341, 8.940243, 3.587397], [3.58195, 7.152094, 7.155366], [3.58993, 8.936997, 8.940269], [5.366341, 7.151281, 8.943515], [5.366341, 8.940243, 7.154553], [7.147415, 0.002503, 0.005775], [7.142753, 1.798409, 1.801681], [8.897665, 0.002503, 1.839652], [8.897665, 1.83638, 0.005775], [7.143306, 0.002503, 3.594011], [7.14992, 1.795163, 5.370975], [8.939823, 0.002503, 5.370975], [8.935636, 1.798409, 3.594564], [7.143306, 0.002503, 7.147939], [7.142753, 1.798409, 8.940269], [8.897665, 0.002503, 8.902298], [8.935636, 1.798409, 7.147387], [7.143306, 3.590739, 0.005775], [7.14992, 5.367703, 1.798435], [8.935636, 3.591292, 1.801681], [8.939823, 5.367703, 0.005775], [7.150733, 3.583312, 3.586584], [7.151576, 5.367703, 5.370975], [8.938882, 3.584125, 5.370975], [8.938882, 5.367703, 3.587397], [7.150733, 3.583312, 7.155366], [7.14992, 5.367703, 8.943515], [8.935636, 3.591292, 8.940269], [8.938882, 5.367703, 7.154553], [7.143306, 7.144668, 0.005775], [7.142753, 8.936997, 1.801681], [8.935636, 7.144115, 1.801681], [8.897665, 8.899026, 0.005775], [7.150733, 7.152094, 3.586584], [7.14992, 8.940243, 5.370975], [8.938882, 7.151281, 5.370975], [8.935636, 8.936997, 3.594564], [7.150733, 7.152094, 7.155366], [7.142753, 8.936997, 8.940269], [8.935636, 7.144115, 8.940269], [8.935636, 8.936997, 7.147387]]}, "relaxed_by_dft_angstrom": {"symbols": ["Au", "Cu", "Cu", "Cu", "Cu", "Cu", "Cu", "Cu", "Cu", "Cu", "Cu", "Cu", "Cu", "Cu", "Cu", "Cu", "Cu", "Cu", "Cu", "Cu", "Cu", "Cu", "Cu", "Cu", "Cu", "Cu", "Cu", "Cu", "Cu", "Cu", "Cu", "Cu", "Cu", "Cu", "Cu", "Cu", "Cu", "Cu", "Cu", "Cu", "Cu", "Cu", "Cu", "Cu", "Cu", "Cu", "Cu", "Cu", "Cu", "Cu", "Cu", "Cu", "Cu", "Cu", "Cu", "Cu", "Cu", "Cu", "Cu", "Cu", "Cu", "Cu", "Cu", "Cu", "Cu", "Cu", "Cu", "Cu", "Cu", "Cu", "Cu", "Cu", "Cu", "Cu", "Cu", "Cu", "Cu", "Cu", "Cu", "Cu", "Cu", "Cu", "Cu", "Cu", "Cu", "Cu", "Cu", "Cu", "Cu", "Cu", "Cu", "Cu", "Cu", "Cu", "Cu", "Cu", "Cu", "Cu", "Cu", "Cu", "Cu", "Cu", "Cu", "Cu", "Cu", "Cu", "Cu", "Cu"], "cell": [[10.7304, 0.0, 0.0], [0.0, 10.7304, 0.0], [0.0, 0.0, 10.7304]], "positions": [[0.001141, 0.002503, 0.005775], [0.001141, 1.83638, 1.839652], [1.835018, 0.002503, 1.839652], [1.835018, 1.83638, 0.005775], [0.001141, 0.002503, 3.589902], [0.001141, 1.794222, 5.370975], [1.79286, 0.002503, 5.370975], [1.797047, 1.798409, 3.594564], [0.001141, 0.002503, 7.152048], [0.001141, 1.83638, 8.902298], [1.835018, 0.002503, 8.902298], [1.797047, 1.798409, 7.147387], [0.001141, 3.58663, 0.005775], [0.001141, 5.367703, 1.797494], [1.797047, 3.591292, 1.801681], [1.79286, 5.367703, 0.005775], [0.001141, 3.590739, 3.594011], [0.001141, 5.367703, 5.370975], [1.793801, 3.584125, 5.370975], [1.793801, 5.367703, 3.587397], [0.001141, 3.590739, 7.147939], [0.001141, 5.367703, 8.944456], [1.797047, 3.591292, 8.940269], [1.793801, 5.367703, 7.154553], [0.001141, 7.148776, 0.005775], [0.001141, 8.899026, 1.839652], [1.797047, 7.144115, 1.801681], [1.835018, 8.899026, 0.005775], [0.001141, 7.144667, 3.594011], [0.001141, 8.941184, 5.370975], [1.793801, 7.151281, 5.370975], [1.797047, 8.936997, 3.594564], [0.001141, 7.144667, 7.147939], [0.001141, 8.899026, 8.902298], [1.797047, 7.144115, 8.940269], [1.797047, 8.936997, 7.147387], [3.585268, 0.002503, 0.005775], [3.58993, 1.798409, 1.801681], [5.366341, 0.002503, 1.797494], [5.366341, 1.794222, 0.005775], [3.589377, 0.002503, 3.594011], [3.582763, 1.795163, 5.370975], [5.366341, 0.002503, 5.370975], [5.366341, 1.795163, 3.587397], [3.589377, 0.002503, 7.147939], [3.58993, 1.798409, 8.940269], [5.366341, 0.002503, 8.944456], [5.366341, 1.795163, 7.154553], [3.589377, 3.590739, 0.005775], [3.582763, 5.367703, 1.798435], [5.366341, 3.584125, 1.798435], [5.366341, 5.367703, 0.005775], [3.58195, 3.583312, 3.586584], [3.581106, 5.367703, 5.370975], [5.366341, 3.582468, 5.370975], [5.366341, 5.367703, 3.58574], [3.58195, 3.583312, 7.155366], [3.582763, 5.367703, 8.943515], [5.366341, 3.584125, 8.943515], [5.366341, 5.367703, 7.15621], [3.589377, 7.144667, 0.005775], [3.58993, 8.936997, 1.801681], [5.366341, 7.151281, 1.798435], [5.366341, 8.941184, 0.005775], [3.58195, 7.152094, 3.586584], [3.582763, 8.940243, 5.370975], [5.366341, 7.152938, 5.370975], [5.366341, 8.940243, 3.587397], [3.58195, 7.152094, 7.155366], [3.58993, 8.936997, 8.940269], [5.366341, 7.151281, 8.943515], [5.366341, 8.940243, 7.154553], [7.147415, 0.002503, 0.005775], [7.142753, 1.798409, 1.801681], [8.897664, 0.002503, 1.839652], [8.897664, 1.83638, 0.005775], [7.143306, 0.002503, 3.594011], [7.14992, 1.795163, 5.370975], [8.939822, 0.002503, 5.370975], [8.935636, 1.798409, 3.594564], [7.143306, 0.002503, 7.147939], [7.142753, 1.798409, 8.940269], [8.897664, 0.002503, 8.902298], [8.935636, 1.798409, 7.147387], [7.143306, 3.590739, 0.005775], [7.14992, 5.367703, 1.798435], [8.935636, 3.591292, 1.801681], [8.939822, 5.367703, 0.005775], [7.150732, 3.583312, 3.586584], [7.151576, 5.367703, 5.370975], [8.938881, 3.584125, 5.370975], [8.938881, 5.367703, 3.587397], [7.150732, 3.583312, 7.155366], [7.14992, 5.367703, 8.943515], [8.935636, 3.591292, 8.940269], [8.938881, 5.367703, 7.154553], [7.143306, 7.144667, 0.005775], [7.142753, 8.936997, 1.801681], [8.935636, 7.144115, 1.801681], [8.897664, 8.899026, 0.005775], [7.150732, 7.152094, 3.586584], [7.14992, 8.940243, 5.370975], [8.938881, 7.151281, 5.370975], [8.935636, 8.936997, 3.594564], [7.150732, 7.152094, 7.155366], [7.142753, 8.936997, 8.940269], [8.935636, 7.144115, 8.940269], [8.935636, 8.936997, 7.147387]]}}, {"cell": "close-packed stack, pure, with no fault", "dft_version": "0.2.0", "k_mesh": [17, 17, 6], "energy_eV": -159149.63501118048, "stress_GPa": [[0.0188, -0.0, 0.0], [-0.0, 0.0188, -0.0], [0.0, -0.0, -0.026]], "total_site_moment_bohr_magnetons": 0.0, "start_made_by": "the ideal lattice", "start_angstrom": {"symbols": ["Cu", "Cu", "Cu", "Cu", "Cu", "Cu", "Cu", "Cu", "Cu", "Cu", "Cu", "Cu", "Cu", "Cu", "Cu", "Cu", "Cu", "Cu", "Cu", "Cu", "Cu", "Cu", "Cu", "Cu"], "cell": [[5.058642, -0.0, 0.0], [2.529321, 4.380912, 0.0], [0.0, -0.0, 12.391091]], "positions": [[0.0, 0.0, 0.0], [1.26466, 2.190456, 0.0], [2.529321, -0.0, 0.0], [3.793981, 2.190456, 0.0], [1.26466, 0.730152, 2.065182], [2.529321, 2.920608, 2.065182], [3.793981, 0.730152, 2.065182], [5.058642, 2.920608, 2.065182], [2.529321, 1.460304, 4.130364], [3.793981, 3.65076, 4.130364], [5.058642, 1.460304, 4.130364], [6.323302, 3.65076, 4.130364], [3.793981, 2.190456, 6.195546], [2.529321, -0.0, 6.195546], [1.26466, 2.190456, 6.195546], [0.0, -0.0, 6.195546], [5.058642, 2.920608, 8.260728], [3.793981, 0.730152, 8.260728], [2.529321, 2.920608, 8.260728], [1.26466, 0.730152, 8.260728], [6.323302, 3.65076, 10.32591], [5.058642, 1.460304, 10.32591], [3.793981, 3.65076, 10.32591], [2.529321, 1.460304, 10.32591]]}, "relaxed_by_dft_angstrom": {"symbols": ["Cu", "Cu", "Cu", "Cu", "Cu", "Cu", "Cu", "Cu", "Cu", "Cu", "Cu", "Cu", "Cu", "Cu", "Cu", "Cu", "Cu", "Cu", "Cu", "Cu", "Cu", "Cu", "Cu", "Cu"], "cell": [[5.058642, 0.0, 0.0], [2.529321, 4.380912, 0.0], [0.0, 0.0, 12.391091]], "positions": [[-0.0, -0.0, 0.0], [1.26466, 2.190456, 0.0], [2.529321, -0.0, 0.0], [3.793981, 2.190456, 0.0], [1.26466, 0.730152, 2.065182], [2.529321, 2.920608, 2.065182], [3.793981, 0.730152, 2.065182], [5.058642, 2.920608, 2.065182], [2.529321, 1.460304, 4.130364], [3.793981, 3.65076, 4.130364], [5.058642, 1.460304, 4.130364], [6.323302, 3.65076, 4.130364], [3.793981, 2.190456, 6.195546], [2.529321, -0.0, 6.195546], [1.26466, 2.190456, 6.195546], [-0.0, -0.0, 6.195546], [5.058642, 2.920608, 8.260728], [3.793981, 0.730152, 8.260728], [2.529321, 2.920608, 8.260728], [1.26466, 0.730152, 8.260728], [6.323302, 3.65076, 10.32591], [5.058642, 1.460304, 10.32591], [3.793981, 3.65076, 10.32591], [2.529321, 1.460304, 10.32591]]}}, {"cell": "close-packed stack, pure, with a fault", "dft_version": "0.2.0", "k_mesh": [17, 17, 6], "energy_eV": -159149.56436518327, "stress_GPa": [[0.0863, -0.001, 0.0045], [-0.001, 0.0851, -0.0026], [0.0045, -0.0026, -0.3107]], "total_site_moment_bohr_magnetons": 0.0, "start_made_by": "the ideal lattice", "start_angstrom": {"symbols": ["Cu", "Cu", "Cu", "Cu", "Cu", "Cu", "Cu", "Cu", "Cu", "Cu", "Cu", "Cu", "Cu", "Cu", "Cu", "Cu", "Cu", "Cu", "Cu", "Cu", "Cu", "Cu", "Cu", "Cu"], "cell": [[5.058642, -0.0, 0.0], [2.529321, 4.380912, 0.0], [-1.26466, 0.730152, 12.391091]], "positions": [[0.0, 0.0, 0.0], [1.26466, 2.190456, 0.0], [2.529321, -0.0, 0.0], [3.793981, 2.190456, 0.0], [1.26466, 0.730152, 2.065182], [2.529321, 2.920608, 2.065182], [3.793981, 0.730152, 2.065182], [5.058642, 2.920608, 2.065182], [2.529321, 1.460304, 4.130364], [3.793981, 3.65076, 4.130364], [5.058642, 1.460304, 4.130364], [6.323302, 3.65076, 4.130364], [3.793981, 2.190456, 6.195546], [5.058642, 4.380912, 6.195546], [1.26466, 2.190456, 6.195546], [2.529321, 4.380912, 6.195546], [5.058642, 2.920608, 8.260728], [3.793981, 0.730152, 8.260728], [2.529321, 2.920608, 8.260728], [1.26466, 0.730152, 8.260728], [1.26466, 3.65076, 10.32591], [0.0, 1.460304, 10.32591], [3.793981, 3.65076, 10.32591], [2.529321, 1.460304, 10.32591]]}, "relaxed_by_dft_angstrom": {"symbols": ["Cu", "Cu", "Cu", "Cu", "Cu", "Cu", "Cu", "Cu", "Cu", "Cu", "Cu", "Cu", "Cu", "Cu", "Cu", "Cu", "Cu", "Cu", "Cu", "Cu", "Cu", "Cu", "Cu", "Cu"], "cell": [[5.058642, 0.0, 0.0], [2.529321, 4.380912, 0.0], [-1.26466, 0.730152, 12.391091]], "positions": [[2.9e-05, -1.7e-05, 0.003569], [1.264689, 2.190439, 0.003569], [2.52935, -1.7e-05, 0.003569], [3.79401, 2.190439, 0.003569], [1.264682, 0.730139, 2.069665], [2.529342, 2.920595, 2.069665], [3.794003, 0.730139, 2.069665], [5.058663, 2.920595, 2.069665], [2.52933, 1.460299, 4.131481], [3.793991, 3.650755, 4.131481], [5.058651, 1.460299, 4.131481], [6.323312, 3.650755, 4.131481], [3.793972, 2.190461, 6.194429], [5.058632, 4.380917, 6.194429], [1.264651, 2.190461, 6.194429], [2.529311, 4.380917, 6.194429], [5.05862, 2.920621, 8.256245], [3.79396, 0.730165, 8.256245], [2.529299, 2.920621, 8.256245], [1.264639, 0.730165, 8.256245], [1.264631, 3.650777, 10.322341], [-2.9e-05, 1.460321, 10.322341], [3.793952, 3.650777, 10.322341], [2.529292, 1.460321, 10.322341]]}}, {"cell": "close-packed stack, one Au, with no fault", "k_mesh": [17, 17, 6], "energy_eV": -165681.83498766663, "stress_GPa": [[-0.1657, -0.0, 0.0], [-0.0, -0.1657, -0.0], [0.0, -0.0, 0.0544]], "total_site_moment_bohr_magnetons": 0.0, "start_made_by": "the ideal lattice", "start_angstrom": {"symbols": ["Au", "Cu", "Cu", "Cu", "Cu", "Cu", "Cu", "Cu", "Cu", "Cu", "Cu", "Cu", "Cu", "Cu", "Cu", "Cu", "Cu", "Cu", "Cu", "Cu", "Cu", "Cu", "Cu", "Cu"], "cell": [[5.101068, 0.0, 0.0], [2.550534, 4.417655, 0.0], [0.0, -0.0, 12.495015]], "positions": [[0.0, 0.0, 0.0], [1.275267, 2.208827, 0.0], [2.550534, 0.0, 0.0], [3.825801, 2.208827, 0.0], [1.275267, 0.736276, 2.082502], [2.550534, 2.945103, 2.082502], [3.825801, 0.736276, 2.082502], [5.101068, 2.945103, 2.082502], [2.550534, 1.472552, 4.165005], [3.825801, 3.681379, 4.165005], [5.101068, 1.472552, 4.165005], [6.376335, 3.681379, 4.165005], [3.825801, 2.208827, 6.247507], [2.550534, -0.0, 6.247507], [1.275267, 2.208827, 6.247507], [-0.0, -0.0, 6.247507], [5.101068, 2.945103, 8.33001], [3.825801, 0.736276, 8.33001], [2.550534, 2.945103, 8.33001], [1.275267, 0.736276, 8.33001], [6.376335, 3.681379, 10.412512], [5.101068, 1.472552, 10.412512], [3.825801, 3.681379, 10.412512], [2.550534, 1.472552, 10.412512]]}, "relaxed_by_dft_angstrom": {"symbols": ["Au", "Cu", "Cu", "Cu", "Cu", "Cu", "Cu", "Cu", "Cu", "Cu", "Cu", "Cu", "Cu", "Cu", "Cu", "Cu", "Cu", "Cu", "Cu", "Cu", "Cu", "Cu", "Cu", "Cu"], "cell": [[5.101068, 0.0, 0.0], [2.550534, 4.417655, 0.0], [0.0, 0.0, 12.495015]], "positions": [[-0.0, -0.0, -0.0], [1.275267, 2.208827, -0.0], [2.550534, -0.0, -0.0], [3.825801, 2.208827, -0.0], [1.294936, 0.747632, 2.15645], [2.550534, 2.922391, 2.15645], [3.806132, 0.747632, 2.15645], [5.101068, 2.945103, 2.109388], [2.550534, 1.472552, 4.202114], [3.828264, 3.679957, 4.191232], [5.101068, 1.475396, 4.191232], [6.373872, 3.679957, 4.191232], [3.825801, 2.208827, 6.247507], [2.550534, -0.0, 6.247507], [1.275267, 2.208827, 6.247507], [-0.0, -0.0, 6.247507], [5.101068, 2.945103, 8.2929], [3.823338, 0.737698, 8.303782], [2.550534, 2.942259, 8.303782], [1.27773, 0.737698, 8.303782], [6.356666, 3.670023, 10.338564], [5.101068, 1.495264, 10.338564], [3.84547, 3.670023, 10.338564], [2.550534, 1.472552, 10.385626]]}}, {"cell": "close-packed stack, one Au in layer 1 from a fault", "k_mesh": [17, 17, 6], "energy_eV": -165681.77006128378, "stress_GPa": [[-0.069, -0.0038, 0.0122], [-0.0038, -0.0734, -0.0071], [0.0122, -0.0071, -0.2358]], "total_site_moment_bohr_magnetons": 0.0, "start_made_by": "the ideal lattice", "start_angstrom": {"symbols": ["Au", "Cu", "Cu", "Cu", "Cu", "Cu", "Cu", "Cu", "Cu", "Cu", "Cu", "Cu", "Cu", "Cu", "Cu", "Cu", "Cu", "Cu", "Cu", "Cu", "Cu", "Cu", "Cu", "Cu"], "cell": [[5.101068, 0.0, 0.0], [2.550534, 4.417655, 0.0], [-1.275267, 0.736276, 12.495015]], "positions": [[0.0, 0.0, 0.0], [1.275267, 2.208827, 0.0], [2.550534, 0.0, 0.0], [3.825801, 2.208827, 0.0], [1.275267, 0.736276, 2.082502], [2.550534, 2.945103, 2.082502], [3.825801, 0.736276, 2.082502], [5.101068, 2.945103, 2.082502], [2.550534, 1.472552, 4.165005], [3.825801, 3.681379, 4.165005], [5.101068, 1.472552, 4.165005], [6.376335, 3.681379, 4.165005], [3.825801, 2.208827, 6.247507], [5.101068, 4.417655, 6.247507], [1.275267, 2.208827, 6.247507], [2.550534, 4.417655, 6.247507], [5.101068, 2.945103, 8.33001], [3.825801, 0.736276, 8.33001], [2.550534, 2.945103, 8.33001], [1.275267, 0.736276, 8.33001], [1.275267, 3.681379, 10.412512], [0.0, 1.472552, 10.412512], [3.825801, 3.681379, 10.412512], [2.550534, 1.472552, 10.412512]]}, "relaxed_by_dft_angstrom": {"symbols": ["Au", "Cu", "Cu", "Cu", "Cu", "Cu", "Cu", "Cu", "Cu", "Cu", "Cu", "Cu", "Cu", "Cu", "Cu", "Cu", "Cu", "Cu", "Cu", "Cu", "Cu", "Cu", "Cu", "Cu"], "cell": [[5.101068, 0.0, 0.0], [2.550534, 4.417655, 0.0], [-1.275267, 0.736276, 12.495015]], "positions": [[-0.000204, 0.000118, 0.005202], [1.27839, 2.207024, 0.00201], [2.550383, 0.003969, 0.002262], [3.822288, 2.206974, 0.002262], [1.295775, 0.748245, 2.16264], [2.550423, 2.921358, 2.16264], [3.805057, 0.748252, 2.162069], [5.101149, 2.945056, 2.108957], [2.550862, 1.472362, 4.205953], [3.829516, 3.679234, 4.190749], [5.100875, 1.476514, 4.191026], [6.372807, 3.679565, 4.191026], [3.826792, 2.20981, 6.248595], [5.100713, 4.416305, 6.248595], [1.274331, 2.209368, 6.248625], [2.551011, 4.417379, 6.24075], [5.097655, 2.947074, 8.299756], [3.826702, 0.735756, 8.292728], [2.554035, 2.948047, 8.297936], [1.274469, 0.731772, 8.297936], [1.275242, 3.661288, 10.334386], [0.017387, 1.482619, 10.334386], [3.825837, 3.681358, 10.386618], [2.533456, 1.482411, 10.333038]]}}, {"cell": "close-packed stack, one Au in layer 2 from a fault", "k_mesh": [17, 17, 6], "energy_eV": -165681.7644453789, "stress_GPa": [[-0.0823, -0.0024, 0.0128], [-0.0024, -0.085, -0.0074], [0.0128, -0.0074, -0.2479]], "total_site_moment_bohr_magnetons": 0.0, "start_made_by": "the ideal lattice", "start_angstrom": {"symbols": ["Cu", "Cu", "Cu", "Cu", "Au", "Cu", "Cu", "Cu", "Cu", "Cu", "Cu", "Cu", "Cu", "Cu", "Cu", "Cu", "Cu", "Cu", "Cu", "Cu", "Cu", "Cu", "Cu", "Cu"], "cell": [[5.101068, 0.0, 0.0], [2.550534, 4.417655, 0.0], [-1.275267, 0.736276, 12.495015]], "positions": [[0.0, 0.0, 0.0], [1.275267, 2.208827, 0.0], [2.550534, 0.0, 0.0], [3.825801, 2.208827, 0.0], [1.275267, 0.736276, 2.082502], [2.550534, 2.945103, 2.082502], [3.825801, 0.736276, 2.082502], [5.101068, 2.945103, 2.082502], [2.550534, 1.472552, 4.165005], [3.825801, 3.681379, 4.165005], [5.101068, 1.472552, 4.165005], [6.376335, 3.681379, 4.165005], [3.825801, 2.208827, 6.247507], [5.101068, 4.417655, 6.247507], [1.275267, 2.208827, 6.247507], [2.550534, 4.417655, 6.247507], [5.101068, 2.945103, 8.33001], [3.825801, 0.736276, 8.33001], [2.550534, 2.945103, 8.33001], [1.275267, 0.736276, 8.33001], [1.275267, 3.681379, 10.412512], [0.0, 1.472552, 10.412512], [3.825801, 3.681379, 10.412512], [2.550534, 1.472552, 10.412512]]}, "relaxed_by_dft_angstrom": {"symbols": ["Cu", "Cu", "Cu", "Cu", "Au", "Cu", "Cu", "Cu", "Cu", "Cu", "Cu", "Cu", "Cu", "Cu", "Cu", "Cu", "Cu", "Cu", "Cu", "Cu", "Cu", "Cu", "Cu", "Cu"], "cell": [[5.101068, 0.0, 0.0], [2.550534, 4.417655, 0.0], [-1.275267, 0.736276, 12.495015]], "positions": [[-0.017256, -0.009761, -0.070817], [1.275092, 2.228652, -0.070817], [2.568214, -0.010208, -0.069915], [3.826108, 2.20865, -0.021875], [1.27523, 0.736297, 2.088906], [2.550724, 2.944993, 2.08571], [3.825792, 0.736539, 2.085862], [5.100835, 2.94498, 2.085862], [2.570361, 1.483916, 4.240725], [3.825872, 3.658526, 4.240725], [5.080968, 1.484157, 4.240179], [6.376228, 3.681441, 4.189047], [3.825971, 2.208729, 6.286425], [5.104696, 4.41556, 6.271503], [1.274952, 2.213, 6.270487], [2.546763, 4.415841, 6.270487], [5.102042, 2.945857, 8.328091], [3.825635, 0.735056, 8.328091], [2.549526, 2.945685, 8.327028], [1.275372, 0.736215, 8.320549], [1.278739, 3.679375, 10.382493], [0.000937, 1.47201, 10.378657], [3.822447, 3.680404, 10.381372], [2.549702, 1.475943, 10.381372]]}}, {"cell": "close-packed stack, one Au in layer 3 from a fault", "k_mesh": [17, 17, 6], "energy_eV": -165681.76081594772, "stress_GPa": [[-0.0956, -0.002, 0.014], [-0.002, -0.098, -0.0081], [0.014, -0.0081, -0.247]], "total_site_moment_bohr_magnetons": 0.0, "start_made_by": "the ideal lattice", "start_angstrom": {"symbols": ["Cu", "Cu", "Cu", "Cu", "Cu", "Cu", "Cu", "Cu", "Au", "Cu", "Cu", "Cu", "Cu", "Cu", "Cu", "Cu", "Cu", "Cu", "Cu", "Cu", "Cu", "Cu", "Cu", "Cu"], "cell": [[5.101068, 0.0, 0.0], [2.550534, 4.417655, 0.0], [-1.275267, 0.736276, 12.495015]], "positions": [[0.0, 0.0, 0.0], [1.275267, 2.208827, 0.0], [2.550534, 0.0, 0.0], [3.825801, 2.208827, 0.0], [1.275267, 0.736276, 2.082502], [2.550534, 2.945103, 2.082502], [3.825801, 0.736276, 2.082502], [5.101068, 2.945103, 2.082502], [2.550534, 1.472552, 4.165005], [3.825801, 3.681379, 4.165005], [5.101068, 1.472552, 4.165005], [6.376335, 3.681379, 4.165005], [3.825801, 2.208827, 6.247507], [5.101068, 4.417655, 6.247507], [1.275267, 2.208827, 6.247507], [2.550534, 4.417655, 6.247507], [5.101068, 2.945103, 8.33001], [3.825801, 0.736276, 8.33001], [2.550534, 2.945103, 8.33001], [1.275267, 0.736276, 8.33001], [1.275267, 3.681379, 10.412512], [0.0, 1.472552, 10.412512], [3.825801, 3.681379, 10.412512], [2.550534, 1.472552, 10.412512]]}, "relaxed_by_dft_angstrom": {"symbols": ["Cu", "Cu", "Cu", "Cu", "Cu", "Cu", "Cu", "Cu", "Au", "Cu", "Cu", "Cu", "Cu", "Cu", "Cu", "Cu", "Cu", "Cu", "Cu", "Cu", "Cu", "Cu", "Cu", "Cu"], "cell": [[5.101068, 0.0, 0.0], [2.550534, 4.417655, 0.0], [-1.275267, 0.736276, 12.495015]], "positions": [[-0.00065, 0.000375, -0.03501], [1.272029, 2.210697, -0.021584], [2.551226, -0.003394, -0.021452], [3.829086, 2.209925, -0.021452], [1.25589, 0.725062, 2.012676], [2.550557, 2.967491, 2.012676], [3.84554, 0.72488, 2.013309], [5.101181, 2.945038, 2.062295], [2.550555, 1.472539, 4.166102], [3.825862, 3.681344, 4.165898], [5.101088, 1.472553, 4.165884], [6.376343, 3.681361, 4.165884], [3.845265, 2.219953, 6.320557], [5.101164, 4.395236, 6.320557], [1.255461, 2.220263, 6.319655], [2.550394, 4.417736, 6.270423], [5.101239, 2.945005, 8.365283], [3.829331, 0.734238, 8.3513], [2.550212, 2.949166, 8.349952], [1.271588, 0.734523, 8.349952], [1.276023, 3.680431, 10.411236], [0.001199, 1.472371, 10.411236], [3.825002, 3.68184, 10.410737], [2.549366, 1.473226, 10.404029]]}}], "run_times": ["r²SCAN equation of state in the DFT code (1 atoms): 16 s on 16 vCPUs (Intel Xeon).", "vibrations with the learned potential PET-OMat (108 atoms): 66 s on 16 vCPUs (Intel Xeon).", "search for sites, and vibrations, with the learned potential PET-OMat (108 atoms): 116 s on 16 vCPUs (AMD EPYC).", "r²SCAN relaxation, 4 runs (24 to 108 atoms): 39 to 105 s each on 16 vCPUs (AMD EPYC).", "r²SCAN relaxation, 4 runs (24 atoms): 69 to 653 s each on 60 vCPUs (AMD EPYC).", "search for states of lower symmetry with the learned potential PET-OMat (24 atoms): 14 s on 16 vCPUs (Intel Xeon)."]}